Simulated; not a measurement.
{"formula": "Pd5Al2Ge", "space_group": "Pbam", "property": "electric field gradients and quadrupole couplings", "method": {"name": "r²SCAN", "program": "our DFT code", "known_error": "In our tests on 74 crystals, 83 quadrupole couplings of various elements lay typically 10% from the measured ones, and within 25% four times in five, though small ones can be far off."}, "notes": ["The gradients are for atoms at rest. Vzz is the tensor's principal value of largest size. A coupling is the size of eQVzz/h, for the isotope's tabulated quadrupole moment Q (Stone, IAEA, INDC(NDS)-0833, 2021). A site's number counts its element's sites in the structure's order."], "caution": "Some of these results are doubtful; see the notes after them.", "values": {"sites": {"Pd1": {"Vzz_1e21_V_per_m2": -5.65, "asymmetry": 0.36, "isotope": "105Pd", "quadrupole_coupling_size_MHz": 90.2, "highest_NQR_line_MHz": 26.4}, "Pd2": {"Vzz_1e21_V_per_m2": -5.38, "asymmetry": 0.38, "isotope": "105Pd", "quadrupole_coupling_size_MHz": 85.8, "highest_NQR_line_MHz": 25.1}, "Pd3": {"Vzz_1e21_V_per_m2": -1.74, "asymmetry": 0.73, "isotope": "105Pd", "quadrupole_coupling_size_MHz": 27.7, "highest_NQR_line_MHz": 7.66}, "Al": {"Vzz_1e21_V_per_m2": 1.7, "asymmetry": 0.05, "Vzz_axis": "at 53° to its shortest bond (to Pd)", "isotope": "27Al", "quadrupole_coupling_size_MHz": 6.01, "highest_NQR_line_MHz": 1.8}, "Ge": {"Vzz_1e21_V_per_m2": 6.47, "asymmetry": 0.47, "isotope": "73Ge", "quadrupole_coupling_size_MHz": 30.7, "highest_NQR_line_MHz": 5.02}}}, "structure": {"cell": {"a": 5.458, "b": 10.436, "c": 4.089}, "sites": [["Pd", "2a", 0, 0, 0], ["Pd", "4g", 0.1154, 0.2723, 0], ["Pd", "4h", 0.1809, 0.6024, 0.5], ["Al", "4h", 0.1367, 0.851, 0.5], ["Ge", "2c", 0, 0.5, 0]], "relaxed_in": "r²SCAN", "starting_structure": "a calculated one from the Alexandria database"}, "ground_state": {"method": "r²SCAN", "program": "our DFT code", "energy_above_hull_meV_per_atom": 42, "magnetic_order": "none"}, "notes_on_the_results": {"notes": ["Among the atoms of Al, Vzz lies along 2 different directions.", "By Löwdin's projections, Al's p orbital along the axis of Vzz holds 0.67 electrons, and the two across it 0.75 each on average. These counts move charge from anions to cations, so they compare only between sites with like neighbours, and to about 0.03 electron. In our tests an imbalance of under 0.2 electron followed the gradient poorly.", "The gradient at Pd1, Pd2 and Pd3 is what is left of large parts that cancel. In our repeats of gradients over 0.3 × 10²¹ V/m² that passed our other checks, our DFT code's and VASP's sizes differed by over a quarter at 3 of 36 sites of Pd and 12 of 55 of Pt.", "At Pd1, Pd2, Pd3 and Ge, a coarser mesh of k-points may change the gradient by up to a quarter, or by 0.04 × 10²¹ V/m² where it is small."]}, "run_times": {"this_property": ["Our DFT code, r²SCAN single point with electric field gradients, 2 runs (16 atoms): 12 s (378 k-points) and 18 s (840 k-points) on 16 vCPUs (AMD EPYC).", "Our DFT code, r²SCAN single point (16 atoms, 378 k-points): 16 s on 16 vCPUs (AMD EPYC).", "Together these used 12 vCPU-minutes."]}}